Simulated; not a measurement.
{"formula": "ScPd2Al", "space_group": "P4/mmm", "property": "plasma frequency and Fermi velocity", "method": {"name": "r²SCAN", "program": "The DFT code and BoltzTraP2 26.3.1", "known_error": "In our tests on 28 metals, its plasma frequencies missed the measured ones by 13% in the median and were mostly too high, most of all in the magnets Fe and FeSn, at 1.7 and 2.6 times the measured."}, "notes": ["BoltzTraP2 interpolated the bands from 720 irreducible k-points. The sums over the Fermi surface are at 300 K, without spin–orbit coupling. The plasma frequency is Drude's, unscreened. All electrons are taken to have one mean free path λ, which isn't calculated. Correlations that make electrons heavier are left out."], "structure": {"cell": {"a": 3.179, "c": 6.352}, "sites": [["Sc", "1a", 0, 0, 0], ["Pd", "2h", 0.5, 0.5, 0.2721], ["Al", "1b", 0, 0, 0.5]], "relaxed_in": "r²SCAN", "starting_structure": "a calculated one from the Alexandria database"}, "values": {"plasma_frequency_eV": 5.9, "rms_fermi_velocity_1e5_m_per_s": 6.71, "resistivity_times_mean_free_path_1e-16_ohm_m2": 9.84, "lowest_plasma_frequency_eV": 5.77, "highest_plasma_frequency_eV": 6.16, "resistivity_times_mean_free_path_along_best_axis_1e-16_ohm_m2": 8.5, "resistivity_times_mean_free_path_along_worst_axis_1e-16_ohm_m2": 10.7}, "ground_state": {"method": "r²SCAN", "program": "dft", "energy_above_hull_meV_per_atom": 77, "magnetic_order": "none"}, "notes_on_the_results": {"notes": ["The plasma frequency is 5.77 eV in the ab plane and 6.16 along c, with a root mean square of 5.90. On their own k-mesh, these sums have 0.48 states per eV and atom at the Fermi level.", "The resistivity times λ is 10.7 × 10⁻¹⁶ Ω m² in the ab plane and 8.50 along c, with a harmonic mean of 9.84.", "The remaining notes are on the crystal's structure and ground state.", "The crystal lies 77 meV per atom above another structure of this formula, one from the Materials Project in space group Fm-3m."]}, "run_times": {"this_property": ["r²SCAN single point with band energies, 5 runs (4 atoms, 648 k-points): from 8 s (bands at 320 k-points) to 10 s (bands at 720 k-points) on 4 vCPUs (Intel Xeon), summing to 46 s.", "BoltzTraP2, band interpolation and Boltzmann transport, 3 runs (4 atoms, 3 bands): from 7 s (126 irreducible k-points) to 9 s (720 irreducible k-points) on 4 vCPUs (AMD EPYC), summing to 23 s.", "Together these used 4.6 vCPU-minutes."]}}